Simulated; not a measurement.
{"formula": "YGaTeO6", "space_group": "P-31c", "property": "electric field gradients and quadrupole couplings", "method": {"name": "r²SCAN", "program": "dft", "known_error": "In our tests on 74 crystals, 83 quadrupole couplings of various elements lay typically 10% from the measured ones, and within 25% four times in five, though small ones can be far off."}, "notes": ["The gradients are for atoms at rest. Vzz is the tensor's principal value of largest size. A coupling is the size of eQVzz/h, for the isotope's tabulated quadrupole moment Q (Stone, IAEA, INDC(NDS)-0833, 2021).", "Spin–orbit coupling is left out, which can move the gradients at and beside Te. In our tests it moved some heavy elements' by next to nothing, and Bi's in Bi₂Se₃ by over half.", "The remaining notes are on the crystal's structure and ground state.", "The gap in r²SCAN is typically 20 to 30% too narrow, by our tests."], "values": {"sites": {"Y": {"Vzz_1e21_V_per_m2": -3.58, "asymmetry": 0.0}, "Ga": {"Vzz_1e21_V_per_m2": 1.86, "asymmetry": 0.0, "Vzz_axis": "along c", "isotope": "69Ga", "quadrupole_coupling_size_MHz": 7.69, "highest_NQR_line_MHz": 3.84}, "Te": {"Vzz_1e21_V_per_m2": 2.26, "asymmetry": 0.0}, "O": {"Vzz_1e21_V_per_m2": 9.83, "asymmetry": 0.77, "isotope": "17O", "quadrupole_coupling_size_MHz": 6.09, "highest_NQR_line_MHz": 1.67}}}, "structure": {"cell": {"a": 5.101, "c": 9.781}, "sites": [["Y", "2b", 0, 0, 0], ["Ga", "2c", "1/3", "2/3", 0.25], ["Te", "2d", "2/3", "1/3", 0.25], ["O", "12i", 0.0085, 0.3665, 0.6402]], "relaxed_in": "r²SCAN", "starting_structure": "a calculated one from the Alexandria database"}, "ground_state": {"method": "r²SCAN", "program": "dft", "energy_above_hull_meV_per_atom": 0, "magnetic_order": "none"}, "notes_on_the_results": {"notes": ["By Löwdin's projections, Ga's p orbital along the axis of Vzz holds 0.43 electrons, and the two across it 0.45 each on average. These counts move charge from anions to cations, so they compare only between sites with like neighbours, and to about 0.03 electron. In our tests an imbalance of under 0.2 electron followed the gradient poorly."]}, "run_times": {"this_property": ["r²SCAN single point with electric field gradients (18 atoms, 256 k-points): 13 s on 4 vCPUs (AMD EPYC).", "r²SCAN single point (18 atoms, 256 k-points): 21 s on 4 vCPUs (AMD EPYC).", "Together these used 2.3 vCPU-minutes."]}}